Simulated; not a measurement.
{"formula": "RbCdTiCl6", "space_group": "Cc", "property": "a calculation that gave no result", "of": {"calculation": "magnetocrystalline anisotropy", "settings": {"functional": "r2SCAN", "self-consistent": false}}, "method": {"name": "magnetocrystalline anisotropy, for the crystal as relaxed in r²SCAN+U+rVV10 (U = 1.4 eV on Ti)", "program": "dft"}, "notes": ["The remaining notes are on the crystal's structure and ground state.", "In our tests on five chlorides and bromides, the gap in r²SCAN with a U was up to 1.5 eV too narrow.", "r²SCAN+U+rVV10 can choose the wrong magnetic order, or give one to a crystal that really has none.", "A U can give moments to a compound with one d electron that really has none, as it does the metal SrVO₃, and VO₂, whose ions really pair.", "With a U, an order of the d orbitals can distort a crystal far more than it really does."], "caution": "The crystal's structure or ground state is in some doubt; see the notes after the results.", "structure": {"cell": {"a": 6.592, "b": 11.523, "c": 14.053, "beta": 90.46}, "sites": [["Rb", "4a", 0, 0.0007, 0], ["Cd", "4a", 0.005, 0.337, 0.7498], ["Ti", "4a", 0.0004, 0.3333, 0.2501], ["Cl", "4a", 0.1237, 0.4889, 0.1458], ["Cl", "4a", 0.1706, 0.1899, 0.1497], ["Cl", "4a", 0.2012, 0.1813, 0.6488], ["Cl", "4a", 0.3022, 0.3184, 0.3501], ["Cl", "4a", 0.3282, 0.3072, 0.8543], ["Cl", "4a", 0.3723, 0.012, 0.8511]], "relaxed_in": "r²SCAN+U+rVV10 (U = 1.4 eV on Ti)", "starting_structure": "a calculated one from the Alexandria database"}, "ground_state": {"method": "r²SCAN+U+rVV10", "program": "dft", "energy_above_hull_meV_per_atom": 29, "magnetic_order": "ferromagnetic", "kind_of_order_is_decided_in_this_method": false}, "notes_on_the_results": {"notes": ["The anisotropy is not settled, since second variation couldn't be solved, and self-consistent runs alone aren't made for an order of so low a symmetry. The finest k-mesh has 30 points, with a smearing of 0.05 eV.", "The remaining notes are on the crystal's structure and ground state.", "The crystal's structure is within 0.1 Å of space group C2/c.", "The crystal's relaxation began in space group P-31c with 18 atoms in the primitive cell, and didn't keep that symmetry.", "The magnetic order is undecided, since the lowest states are too close to rank with confidence.", "The gap depends on the order: in r²SCAN+U+rVV10 and on the same k-points, another state, with opposed spins and no net moment, has a gap that is 0.12 eV wider."]}, "run_times": {"this_calculation": ["r²SCAN single point with force-theorem magnetic anisotropy, stopped by an error (18 atoms, 24 k-points, spin-polarised): 2.6 min on 16 vCPUs (Intel Xeon).", "r²SCAN single point (18 atoms, 24 k-points, spin-polarised): 55 s on 4 vCPUs (AMD EPYC).", "r²SCAN single point (18 atoms, 30 k-points, spin-polarised): 1.7 min on 16 vCPUs (Intel Xeon).", "pymatgen, Ewald sums of magnetic dipoles: 1 s on 4 vCPUs (AMD EPYC).", "Together these used 72 vCPU-minutes."]}}